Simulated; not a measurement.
{"formula": "Ni2PdSn4", "space_group": "R-3m", "property": "Mössbauer parameters", "of": {"nucleus": "119Sn"}, "method": {"name": "r²SCAN", "program": "dft", "known_error": "In our tests its isomer shifts missed 27 measured ones by 0.12 mm/s on average, and its splittings were typically a quarter off, and too large for tin(II)."}, "notes": ["The parameters are for atoms at rest. Velocities are for the γ ray of 23.87 keV. The splitting has the sign of eQVzz, for the excited level's tabulated quadrupole moment Q of −132 mb (Stone, IAEA, INDC(NDS)-0833, 2021). A site's number counts its element's sites in the structure's order.", "The isomer shift is against CaSnO₃ or SnO₂, from the density at the nucleus by a straight line that is fitted to the measured shifts of 27 sites. How well it ranks similar crystals hasn't been tested.", "Spin–orbit coupling is left out, which can move the gradients at and beside Sn. In our tests it moved some heavy elements' by next to nothing, and Bi's in Bi₂Se₃ by over half."], "structure": {"cell": {"a": 4.15, "c": 26.849}, "sites": [["Ni", "6c", 0, 0, 0.0987], ["Pd", "3a", 0, 0, 0], ["Sn", "6c", 0, 0, 0.2003], ["Sn", "6c", 0, 0, 0.3846]], "relaxed_in": "r²SCAN", "starting_structure": "a calculated one from the Alexandria database"}, "values": {"sites": {"Sn1": {"isomer_shift_mm_per_s": 1.86, "quadrupole_splitting_mm_per_s": -0.34, "Vzz_1e21_V_per_m2": 4.13, "asymmetry": 0, "Vzz_axis": "along c (towards a neighbouring Ni)"}, "Sn2": {"isomer_shift_mm_per_s": 1.95, "quadrupole_splitting_mm_per_s": -0.9, "Vzz_1e21_V_per_m2": 10.9, "asymmetry": 0, "Vzz_axis": "along c"}}, "mean_isomer_shift_mm_per_s": 1.9}, "ground_state": {"method": "r²SCAN", "program": "dft", "energy_above_hull_meV_per_atom": 2, "magnetic_order": "none"}, "notes_on_the_results": {"notes": ["By Löwdin's projections, Sn1's valence shell holds 1.43 s and 2.69 p electrons, of which the p orbital along the axis of Vzz holds 0.88 electrons, and the two across it 0.90 each on average; Sn2's valence shell holds 1.51 s and 2.63 p electrons, of which the p orbital along the axis of Vzz holds 0.80 electrons, and the two across it 0.92 each on average. These counts move charge from anions to cations, so they compare only between sites with like neighbours, and to about 0.03 electron. In our tests an imbalance of under 0.2 electron followed the gradient poorly. In a few test crystals an s electron was worth about +3.6 mm/s of shift, and a p electron −0.4."]}, "run_times": {"this_property": ["r²SCAN single point with electric field gradients (7 atoms, 3,267 k-points): 13 s on 16 vCPUs (AMD EPYC).", "r²SCAN single point with electric field gradients (7 atoms, 1,350 k-points): 26 s on 4 vCPUs (AMD EPYC).", "r²SCAN single point (7 atoms, 722 k-points): 21 s on 4 vCPUs (AMD EPYC).", "Together these used 6.6 vCPU-minutes."]}}